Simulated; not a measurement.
{"formula": "PdGeTeS2", "space_group": "C2/m", "property": "relaxed structure and formation energy", "method": {"name": "r²SCAN+rVV10", "program": "dft", "known_error": "On crystals of molecules or chains in our tests, it missed measured formation enthalpies by 0.07 eV per atom and volumes by 3% on average. Its competing phases and elements may have used any of our builds. Put on one zero, their energies agreed within 0.13 meV per atom in nine of ten, but about one magnetic run in fifty ended in another state."}, "notes": ["The values with spin–orbit coupling rest on a further run, with no atom moved. All the others leave it out.", "The hull is built from a list of measured and predicted phases of these elements, in the same method. Most of those were relaxed by a learned potential and then loosely by DFT, which in a few left the potential's cell as it was.", "In our tests the cohesive energies of 22 transition metals missed by 0.4 eV per atom on average, and a compound carries its elements' errors in proportion.", "A label such as S1 counts that element's sites, in the structure's order.", "Our list of phases has no other structure of this formula, so none was compared.", "Without spin–orbit coupling, a narrow gap in r²SCAN+rVV10 of a compound of Sb, Te, Hg or Tl can be too wide as well as too narrow."], "values": {"formation_energy_eV_per_atom": -0.33, "energy_above_hull_meV_per_atom": 79, "cohesive_energy_eV_per_atom": 3.76, "band_gap_eV": 1.12, "gap_is_direct": true, "least_direct_gap_eV": 1.12, "density_g_per_cm3": 5.08, "volume_Å3_per_atom": 24.24, "magnetic_order": "none", "formation_energy_with_spin_orbit_eV_per_atom": -0.325, "band_gap_with_spin_orbit_eV": 1.08, "least_direct_gap_with_spin_orbit_eV": 1.09, "dimensions_of_bonding": 1, "is_polar": false, "nearest_neighbours_Å": {"Ge–S": 2.21, "Pd–S": 2.38, "Pd–Te": 2.57}, "neighbours": {"Pd": "2 S at 2.38 Å and 2 Te at 2.57 Å [PdS₂Te₂ square, angles 86 to 97°]", "Ge": "3 S (1 at 2.21 and 2 at 2.26 Å) and 1 Te at 2.61 Å [GeS₃Te tetrahedron, angles 104 to 118°]", "Te": "2 Pd at 2.57 Å and 1 Ge at 2.61 Å", "S1": "2 Ge at 2.26 Å (104° apart)", "S2": "1 Ge at 2.21 Å and 2 Pd at 2.38 Å"}, "shortest_distances_of_other_pairs_Å": {"Pd–Pd": 3.57, "Ge–Ge": 3.57, "Pd–Ge": 3.72}, "lowest_mixture_of_other_formulas": [{"formula": "GeS2", "space_group": "I-42d", "share_of_atoms": 0.3, "formation_energy_eV_per_atom": -0.399, "structure_is_from": "the Materials Project"}, {"formula": "PdTe2", "space_group": "P-3m1", "share_of_atoms": 0.3, "formation_energy_eV_per_atom": -0.349, "structure_is_from": "the Materials Project"}, {"formula": "PdGeS3", "space_group": "C2/m", "share_of_atoms": 0.25, "formation_energy_eV_per_atom": -0.429, "structure_is_from": "the Materials Project"}, {"formula": "PdGeS", "space_group": "Pca2_1", "share_of_atoms": 0.15, "formation_energy_eV_per_atom": -0.512, "structure_is_by_analogy": true}], "energy_above_that_mixture_meV_per_atom": 79}, "structure": {"cell": {"a": 14.721, "b": 3.57, "c": 9.661, "beta": 107.32}, "sites": [["Pd", "4i", 0.1213, 0, 0.4937], ["Ge", "4i", 0.412, 0, 0.1873], ["Te", "4i", 0.4032, 0, 0.7055], ["S", "4i", 0.131, 0, 0.9622], ["S", "4i", 0.3252, 0, 0.3391]], "relaxed_in": "r²SCAN+rVV10", "before_relaxation": {"source": "a calculated one from the Open Quantum Materials Database", "space_group": "C2/m", "cell": {"a": 15.554, "b": 3.611, "c": 9.715, "beta": 106.21}, "sites": [["Pd", "4i", 0.1167, 0, 0.4876], ["Ge", "4i", 0.4077, 0, 0.1928], ["Te", "4i", 0.415, 0, 0.7116], ["S", "4i", 0.1319, 0, 0.9567], ["S", "4i", 0.3261, 0, 0.3503]]}}, "notes_on_the_results": {"notes": ["DFT reaches this structure both by itself and after a learned potential has taken the relaxation's first steps. No distortion of lower symmetry was looked for, except any that an order of spins or orbitals brings, so the crystal may be unstable against one.", "Through its 2 Te and 2 S, Pd shares edges with 2 Pd, and corners with 4 Ge. Through its 1 Te and 3 S, Ge shares corners with 4 Pd and 2 Ge (Ge–S–Ge 104°).", "The strongest bonds, judged by their lengths, form chains, and the shortest contact between those is Te–S at 3.72 Å.", "The formation energy is relative to fcc Pd (ferromagnetic in r²SCAN+rVV10, unlike the real metal; the moments lower that metal by about 10 meV per Pd atom), diamond Ge, trigonal Te and orthorhombic S₈.", "No moments survive from a start with parallel spins.", "The band gap is direct, at the zone-boundary point k = (0, 0, 0.5). Here k is in the reciprocal axes of the conventional cell."]}, "run_times": {"relaxation_and_ground_state": ["The learned potential PET-MAD, first guess at the structure, which DFT may not use (10 atoms): 14 s on 4 vCPUs (AMD EPYC).", "r²SCAN+rVV10 single point, 3 runs (10 atoms): from 10 s (36 k-points) to 21 s (60 k-points, spin-polarised) on 4 vCPUs (AMD EPYC), summing to 51 s.", "r²SCAN+rVV10 relaxation, 3 runs (10 atoms): from 11 s (180 k-points, 2 steps) to 24 s (60 k-points, 13 steps) on 16 vCPUs (AMD EPYC), summing to 47 s.", "r²SCAN+rVV10 relaxation (10 atoms, 24 k-points, 8 steps): 21 s on 4 vCPUs (AMD EPYC).", "r²SCAN+rVV10 single point with band energies, 2 runs (10 atoms, 60 k-points): 9 s (bands at 88 k-points) and 10 s (bands at 54 k-points) on 16 vCPUs (AMD EPYC).", "r²SCAN+rVV10 single point with band energies (10 atoms, 60 k-points, bands at 15 k-points): 12 s on 4 vCPUs (AMD EPYC).", "r²SCAN+rVV10+SOC single point with band energies (10 atoms, 36 k-points, bands at 10 k-points): 10 s on 16 vCPUs (AMD EPYC).", "Together these used 27 vCPU-minutes."]}}